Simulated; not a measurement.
{"formula": "Ba2Pt4Ge3Bi", "space_group": "P-4m2", "property": "plasma frequency and Fermi velocity", "method": {"name": "r²SCAN", "program": "The DFT code and BoltzTraP2 26.3.1", "known_error": "In our tests on 28 metals, its plasma frequencies missed the measured ones by 13% in the median and were mostly too high, most of all in the magnets Fe and FeSn, at 1.7 and 2.6 times the measured."}, "notes": ["BoltzTraP2 interpolated the bands from 243 irreducible k-points. The sums over the Fermi surface are at 300 K, without spin–orbit coupling. The plasma frequency is Drude's, unscreened. All electrons are taken to have one mean free path λ, which isn't calculated. Correlations that make electrons heavier are left out."], "values": {"plasma_frequency_eV": 3.9, "rms_fermi_velocity_1e5_m_per_s": 5.07, "resistivity_times_mean_free_path_1e-16_ohm_m2": 19.1, "lowest_plasma_frequency_eV": 2.63, "highest_plasma_frequency_eV": 4.4, "resistivity_times_mean_free_path_along_best_axis_1e-16_ohm_m2": 14.6, "resistivity_times_mean_free_path_along_worst_axis_1e-16_ohm_m2": 48.6}, "structure": {"cell": {"a": 4.682, "c": 10.13}, "sites": [["Ba", "2g", 0, 0.5, 0.244], ["Pt", "1a", 0, 0, 0], ["Pt", "1b", 0.5, 0.5, 0], ["Pt", "2g", 0, 0.5, 0.642], ["Ge", "1c", 0.5, 0.5, 0.5], ["Ge", "2g", 0, 0.5, 0.891], ["Bi", "1d", 0, 0, 0.5]], "relaxed_in": "r²SCAN", "starting_structure": "a calculated one from the Alexandria database"}, "ground_state": {"method": "r²SCAN", "program": "dft", "energy_above_hull_meV_per_atom": 70, "magnetic_order": "none"}, "notes_on_the_results": {"notes": ["The plasma frequency is 4.40 eV in the ab plane and 2.63 along c, with a root mean square of 3.90. On their own k-mesh, these sums have 0.50 states per eV and atom at the Fermi level.", "The resistivity times λ is 14.6 × 10⁻¹⁶ Ω m² in the ab plane and 48.6 along c, with a harmonic mean of 19.1."]}, "run_times": {"this_property": ["r²SCAN single point with band energies (10 atoms, 196 k-points, bands at 50 k-points): 40 s on 4 vCPUs (AMD EPYC).", "r²SCAN single point with band energies, 4 runs (10 atoms, 196 k-points): from 16 s (bands at 105 k-points) to 44 s (bands at 320 k-points) on 16 vCPUs (AMD EPYC), summing to 1.9 min.", "BoltzTraP2, band interpolation and Boltzmann transport, 3 runs (10 atoms, 6 bands): from 5 s (50 irreducible k-points) to 6 s (243 irreducible k-points) on 4 vCPUs (Intel Xeon), summing to 16 s.", "Together these used 35 vCPU-minutes."]}}